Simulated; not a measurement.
{"formula": "CdPtF6", "space_group": "R-3", "property": "lattice thermal conductivity", "of": {"temperature_K": 600}, "method": {"name": "the phonons' Boltzmann equation with three-phonon, four-phonon and isotope scattering, and wave-like tunnelling between branches, on forces from r²SCAN", "program": "The DFT code, phono3py 4.13 and FourPhonon 1.3, with our own scripts for the force constants", "known_error": "In our tests near 300 K, some in PBEsol, crystals that were too anharmonic for this method or had imaginary modes came out at 0.3 to 4 times the measured value."}, "notes": ["Wavevectors q are in the reciprocal axes of the conventional cell.", "The values leave out spin–orbit coupling.", "The remaining notes are on the crystal's structure and ground state.", "In our tests on compounds of Rh, Ir, Pd, Pt or Au with oxygen or a halogen, the gap in r²SCAN was typically 30 to 50% narrower than HSE06's, which may itself be too wide.", "With spin–orbit coupling a gap in r²SCAN is usually too narrow, so it needn't be nearer the real one than the gap without."], "caution": "Some of these results are doubtful; see the notes after them.", "values": {"conductivity_W_per_m_K": null}, "structure": {"cell": {"a": 5.105, "c": 14.668}, "sites": [["Cd", "3a", 0, 0, 0], ["Pt", "3b", 0, 0, 0.5], ["F", "18f", -0.0114, 0.3019, 0.578]], "relaxed_in": "r²SCAN", "starting_structure": "a measured one from the Crystallography Open Database"}, "ground_state": {"method": "r²SCAN", "program": "dft", "energy_above_hull_meV_per_atom": 0, "magnetic_order": "none"}, "notes_on_the_results": {"notes": ["The conductivity isn't settled, since at 600 K the calculated widths of its phonons are on average 11.3% of their frequencies, and we trust this perturbation theory only up to 8%. The fitted force constants give no imaginary phonon.", "The solution itself came to 1.48 W/(m K), as a mean over directions. That and the figures below may be far off, and count as no values. In our tests, crystals that were too anharmonic mostly came out at 0.4 to 0.9 times their measured conductivities, but CuI at 4 times. The force constants were fitted to the forces in 170 randomly displaced supercells, with Born charges found by perturbation theory with r²SCAN.", "By direction, the solution came to 1.30 W/(m K) in the plane of a and b, and 1.84 along c.", "The heat capacity is 2.85 MJ/(m³ K). In displacements as large as classical thermal motion's, the cubic forces are 25% of the harmonic ones. The strongest bonds set that figure, which says little of a loosely held atom. Over all the modes, most of which carry little heat, the phonons' widths are on average 11.3% of their frequencies. Four-phonon collisions make 33% of the scattering of those that carry the heat.", "Half of the heat is carried by phonons below 35 cm⁻¹, and nine tenths below 102, in a spectrum that reaches 638 and whose widest gap runs from 330 to 547. Half is carried by free paths of over 6.6 nm, in modes that hold 1.2% of the heat capacity. Half is carried by phonons that are faster than 2.5 km/s, and half by those that live longer than 2.8 ps. These medians follow whichever modes still carry the heat, so more scattering can raise them.", "By frequency, in steps of 20 cm⁻¹ from zero, the shares of the heat are 25, 34, 22, 5, 4, 3, 2 and 0%, with 5% above 160. By branch, counted from the lowest at each wavevector, the first 6 carry 30, 36, 19, 3, 2 and 3%, and the other 18 together 6%.", "These are the 8 modes with the largest shares of the heat on this mesh of 1,089 wavevectors, each with its number of equivalent wavevectors, its frequency, speed and lifetime, and their joint share: branch 2 at q = (1/11, 0, 0), ×6, 14 cm⁻¹, 3.2 km/s, 18 ps, 6.3%; branch 3 at q = (1/11, 0, 0), ×6, 20 cm⁻¹, 3.5 km/s, 9.8 ps, 4.1%; branch 1 at q = (1/11, 0, 0), ×6, 9 cm⁻¹, 2.7 km/s, 16 ps, 3.8%; branch 2 at q = (0, 1/11, 1/3), ×6, 16 cm⁻¹, 2.6 km/s, 14 ps, 3.0%; branch 3 at q = (0, 0, 1/3), ×2, 25 cm⁻¹, 3.2 km/s, 11 ps, 1.6%; branch 3 at q = (1/11, 0, 1/3), ×6, 33 cm⁻¹, 3.3 km/s, 4.2 ps, 1.5%; branch 2 at q = (1/11, 1/11, 0), ×6, 27 cm⁻¹, 3.3 km/s, 5.0 ps, 1.5%; branch 2 at q = (2/11, 0, 0), ×6, 28 cm⁻¹, 3.2 km/s, 5.6 ps, 1.4%. The modes nearest Γ also stand for the longer waves that the mesh misses, so their shares, and those of the lowest frequencies, depend on the mesh. The four-phonon rates are sampled at random, so the lifetime and share of a mode that is scattered mostly that way can be far off.", "It would be 39% higher without four-phonon scattering, the same with one isotope of each element, and 1% higher by relaxation times. Tunnelling between modes gives 30% of it, or 0.44 W/(m K), which is left out of the shares of the heat above. Our own correction for the longest sound waves, which phono3py's mesh samples poorly, gives 8% of the conductivity. In grains of 100 nm, whose walls scatter every phonon, it is 1.35 W/(m K), or 91% as much. That includes 0.44 W/(m K) of tunnelling, which was calculated again with the walls' scattering added to the modes' widths. Of the heat in those grains, tunnelling aside, half is carried below 38 cm⁻¹ and nine tenths below 109, and the lowest three branches carry 83%. With tunnelling, the conductivity within such a grain is 1.19 W/(m K) along a, 1.19 along b and 1.66 along c. Tunnelling isn't calculated again for the mean values without four-phonon scattering and with one isotope of each element, but is held at 0.44 W/(m K).", "By the fitted force constants, the lowest optical mode at Γ is 119 cm⁻¹, with 100% of its kinetic energy on F; and the lowest mode of the waves that double the cell, at q = (0, 1/2, 1), is 38 cm⁻¹, moving the atoms mostly perpendicular to c, with 46% of its kinetic energy on Pt, 30% on Cd and 24% on F. Under 40 cm⁻¹ the fit can be off by tens of cm⁻¹, and can hide a weak instability. A mode can be low because its atoms are heavy, so these shares needn't show which atom is held most loosely.", "At 600 K its phonons are strongly damped. Heat then also shifts their frequencies, which is left out, and can change the value by a third or more.", "A separate calculation of its harmonic spectrum, by frozen waves, found no imaginary mode at its own wavevectors."]}, "run_times": {"this_property": ["Drawing of randomly displaced supercells: 2 s on 4 vCPUs (AMD EPYC).", "r²SCAN single point, 174 runs: from 9 s (24 atoms, 9 k-points) to 28 s (40 atoms, 12 k-points) on 4 vCPUs (AMD EPYC), summing to 48 min.", "r²SCAN DFPT permittivity and Born charges with their ground state (8 atoms, 162 k-points, further k-points of its own for the field's response): 9 s on 16 vCPUs (AMD EPYC).", "phono3py and FourPhonon, phonon Boltzmann transport with three-phonon scattering and randomly sampled four-phonon processes, after a fit of force constants to given forces (8 atoms, 1,089 three-phonon q-points): 3.8 min on 16 vCPUs (AMD EPYC).", "Together these used 4.3 vCPU-hours."]}}